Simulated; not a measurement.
{"formula": "C8H16BrCoN4O5", "space_group": "P2_1/m", "property": "relaxed structure and formation energy", "method": {"name": "r²SCAN+rVV10", "program": "dft", "known_error": "On molecular and organic crystals with hydrogen in our tests, none with a Hubbard U, it put 14 formation energies 0.1 eV per atom below their measured enthalpies, and made volumes 5% too small, on average. Its competing phases and elements may have used any of our builds. Put on one zero, their energies agreed within 0.13 meV per atom in nine of ten, but about one magnetic run in fifty ended in another state."}, "notes": ["The hull is built from a list of measured and predicted phases of these elements, in the same method. Most of those were relaxed by a learned potential and then loosely by DFT, which in a few left the potential's cell as it was.", "In our tests the cohesive energies of 22 transition metals missed by 0.4 eV per atom on average, and a compound carries its elements' errors in proportion.", "The formation energy leaves out zero-point energy, which matters with so much hydrogen.", "The cohesive energy is relative to free atoms, and not to free molecules.", "An organic compound can lie far above the hull and still keep, since its bonds change only over high barriers.", "The groups are judged by their atoms' distances, and leave out bonds to metals.", "A label such as N1 counts that element's sites, in the structure's order.", "Our list of phases has no other structure of this formula, so none was compared."], "caution": "Some of these results are doubtful; see the notes after them.", "structure": {"cell": {"a": 7.432, "b": 8.656, "c": 10.565, "beta": 93.25}, "sites": [["N", "4f", 0.0297, 0.1072, 0.2937], ["N", "4f", 0.1961, 0.6067, 0.936], ["H", "4f", 0.0665, 0.0592, 0.7998], ["H", "4f", 0.1408, 0.1588, 0.03], ["H", "4f", 0.2269, 0.5489, 0.4621], ["H", "4f", 0.2236, 0.1056, 0.5711], ["H", "4f", 0.3394, 0.6015, 0.2253], ["H", "4f", 0.3931, 0.0988, 0.4606], ["H", "4f", 0.3775, 0.0483, 0.1163], ["H", "4f", 0.4672, 0.1052, 0.8643], ["Co", "2e", 0.9121, 0.25, 0.1788], ["C", "4f", 0.1367, 0.1655, 0.382], ["C", "4f", 0.2509, 0.0743, 0.474], ["C", "4f", 0.2894, 0.6659, 0.0322], ["C", "4f", 0.3896, 0.5753, 0.1325], ["O", "2e", 0.1293, 0.25, 0.0878], ["O", "4f", 0.0163, 0.5474, 0.2823], ["O", "4f", 0.177, 0.0436, 0.9187], ["Br", "2e", 0.6498, 0.25, 0.2973]], "relaxed_in": "r²SCAN+rVV10", "before_relaxation": {"source": "a measured one from the Crystallography Open Database", "space_group": "P2_1/m", "cell": {"a": 7.59, "b": 8.882, "c": 10.534, "beta": 96.14}, "sites": [["N", "4f", 0.0332, 0.1117, 0.2931], ["N", "4f", 0.1996, 0.6107, 0.9417], ["H", "4f", 0.057, 0.051, 0.793], ["H", "4f", 0.134, 0.173, 0.04], ["H", "4f", 0.2263, 0.5288, 0.4642], ["H", "4f", 0.2291, 0.1038, 0.5626], ["H", "4f", 0.3469, 0.5948, 0.2213], ["H", "4f", 0.375, 0.0942, 0.4682], ["H", "4f", 0.3818, 0.0288, 0.1207], ["H", "4f", 0.4836, 0.104, 0.8514], ["Co", "2e", 0.9127, 0.25, 0.1749], ["C", "4f", 0.14, 0.1669, 0.3837], ["C", "4f", 0.2524, 0.0761, 0.4779], ["C", "4f", 0.2937, 0.6669, 0.0395], ["C", "4f", 0.3935, 0.5762, 0.1415], ["O", "2e", 0.1229, 0.25, 0.0855], ["O", "4f", 0.0181, 0.5402, 0.2814], ["O", "4f", 0.181, 0.0377, 0.923], ["Br", "2e", 0.6636, 0.25, 0.2906]]}}, "values": {"formation_energy_eV_per_atom": -0.299, "energy_above_hull_meV_per_atom": 322, "cohesive_energy_eV_per_atom": 4.27, "band_gap_eV": 1.81, "gap_is_direct": true, "least_direct_gap_eV": 1.81, "density_g_per_cm3": 1.89, "volume_Å3_per_atom": 9.69, "magnetic_order": "none", "covalent_groups_of_non_metals_per_formula_unit": {"C4H8N2O2": 1, "C4H6N2O2": 1, "H2O": 1}, "dimensions_of_bonding": 0, "is_polar": false, "nearest_neighbours_Å": {"H–O": 1.0, "H–C": 1.09, "N–C": 1.29, "N–O": 1.32, "N–Co": 1.88, "Co–Br": 2.38}, "neighbours": {"N1 and N2": "1 C at 1.29 to 1.30 Å, 1 O at 1.32 to 1.35 Å (C–N–O 119 to 123°) and 1 Co at 1.88 to 1.91 Å", "H1": "1 O at 1.04 Å, facing 1 O at 1.47 Å (O–H···O 169°)", "H2": "1 O at 1.00 Å, facing 1 O at 1.58 Å (O–H···O 167°)", "H3, H4, H5, H6, H7 and H8": "1 C at 1.09 Å", "Co": "4 N (2 at 1.88 and 2 at 1.91 Å), 1 O at 1.92 Å and 1 Br at 2.38 Å [CoN₄OBr octahedron, angles 81 to 98°]", "C1 and C3": "1 N at 1.29 to 1.30 Å and 2 C at 1.46 to 1.48 Å", "C2 and C4": "3 H at 1.09 Å and 1 C at 1.48 Å", "O1": "2 H at 1.00 Å (104° apart) and 1 Co at 1.92 Å", "O2": "1 H at 1.04 Å and 1 N at 1.35 Å", "O3": "1 N at 1.32 Å", "Br": "1 Co at 2.38 Å"}, "lowest_mixture_of_other_formulas": [{"formula": "(NH4)2CO3·H2O", "space_group": "Pnma", "share_of_atoms": 0.364, "formation_energy_eV_per_atom": -0.855, "structure_is_from": "OQMD"}, {"formula": "NH4CH2O2N", "space_group": "Ibam", "share_of_atoms": 0.236, "formation_energy_eV_per_atom": -0.731, "structure_is_from": "the Materials Project"}, {"formula": "C", "share_of_atoms": 0.186}, {"formula": "NH4Br", "space_group": "P-43m", "share_of_atoms": 0.171, "formation_energy_eV_per_atom": -0.6, "structure_is_from": "the Materials Project"}, {"formula": "Co3O4", "space_group": "Fd-3m", "share_of_atoms": 0.025, "formation_energy_eV_per_atom": -1.409, "structure_is_from": "the Materials Project"}, {"formula": "Co", "share_of_atoms": 0.018}], "energy_above_that_mixture_meV_per_atom": 322}, "measured": ["Measured at an unlisted temperature: a = 7.590 Å, b = 8.882 Å, c = 10.534 Å and β = 96.14° (Meera et al., Acta Crystallographica E, 2011; COD 2229640). The relaxed volume is 3.9% smaller. In the measured cell, the relaxed fractional coordinates put every atom but H within 0.14 Å of its measured place, and every H within 0.20 Å. A measured place of H is often rough, above all where it was found with X-rays, which hardly see H and put it too near the atom that it is bonded to."], "notes_on_the_results": {"notes": ["DFT reaches this structure both by itself and after a learned potential has taken the relaxation's first steps. No distortion of lower symmetry was looked for, except any that an order of spins or orbitals brings, so the crystal may be unstable against one.", "The strongest bonds, judged by their lengths, form separate CoC₈O₅N₄H₁₆Br groups, and the shortest contact between those is H–O at 1.58 Å. Between atoms other than H it is O–O at 2.57 Å.", "The formation energy is relative to N₂ molecules, H₂ molecules, ferromagnetic fcc Co (lower in r²SCAN+rVV10 than its usual form), graphite, O₂ molecules and solid Br₂.", "No moments survive from a start with parallel spins.", "The band gap is direct, at the zone-boundary point k = (0.5, 0, −0.5). The valence bands are as high at the zone-boundary point k = (0.5, 0, 0), to within 0.01 eV. Here k is in the reciprocal axes of the conventional cell.", "In our tests on crystals of molecules, so narrow a gap in r²SCAN+rVV10 was typically 40 to 50% narrower than HSE06's."]}, "run_times": {"relaxation_and_ground_state": ["The learned potential PET-OMat, first guess at the structure, which DFT may not use (70 atoms): 35 s on 4 vCPUs (AMD EPYC).", "r²SCAN+rVV10 single point, 4 runs (70 atoms, 18 k-points, spin-polarised): 11 to 15 s each on 16 vCPUs, summing to 51 s.", "r²SCAN+rVV10 relaxation, 4 runs (70 atoms): from 7 s (12 k-points, 3 steps) to 62 s (18 k-points, 13 steps) on 16 vCPUs, summing to 2.2 min.", "r²SCAN+rVV10 single point with band energies, 3 runs (70 atoms, 18 k-points): from 12 s (bands at 36 k-points) to 24 s (bands at 46 k-points) on 16 vCPUs, summing to 59 s.", "Together these used 67 vCPU-minutes."]}}